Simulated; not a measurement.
{"formula": "Y8SnBi3Te4", "space_group": "R-3m", "property": "Mössbauer parameters", "of": {"nucleus": "119Sn"}, "method": {"name": "r²SCAN+rVV10", "program": "dft", "known_error": "In our tests its isomer shifts missed 27 measured ones by 0.12 mm/s on average, and its splittings were typically a quarter off, and too large for tin(II)."}, "notes": ["The parameters are for atoms at rest. Velocities are for the γ ray of 23.87 keV. The splitting has the sign of eQVzz, for the excited level's tabulated quadrupole moment Q of −132 mb (Stone, IAEA, INDC(NDS)-0833, 2021).", "The isomer shift is against CaSnO₃ or SnO₂, from the density at the nucleus by a straight line that is fitted to the measured shifts of 27 sites. How well it ranks similar crystals hasn't been tested.", "Spin–orbit coupling is left out, which can move the gradients at and beside Sn, Bi and Te. In our tests it moved some heavy elements' by next to nothing, and Bi's in Bi₂Se₃ by over half."], "structure": {"cell": {"a": 8.801, "c": 21.472}, "sites": [["Y", "6c", 0, 0, 0.2514], ["Y", "18h", 0.1633, 0.8367, 0.0805], ["Sn", "3a", 0, 0, 0], ["Bi", "9e", 0.5, 0, 0], ["Te", "3b", 0, 0, 0.5], ["Te", "9d", 0.5, 0, 0.5]], "relaxed_in": "r²SCAN+rVV10", "starting_structure": "a calculated one from the Alexandria database"}, "values": {"sites": {"Sn": {"isomer_shift_mm_per_s": 1.83, "quadrupole_splitting_mm_per_s": -0.1, "Vzz_1e21_V_per_m2": 1.24, "asymmetry": 0, "Vzz_axis": "along c"}}}, "ground_state": {"method": "r²SCAN+rVV10", "program": "dft", "energy_above_hull_meV_per_atom": 7, "magnetic_order": "none"}, "notes_on_the_results": {"notes": ["By Löwdin's projections, Sn's valence shell holds 1.37 s and 3.43 p electrons, of which the p orbital along the axis of Vzz holds 1.15 electrons, and the two across it 1.14 each on average. These counts move charge from anions to cations, so they compare only between sites with like neighbours, and to about 0.03 electron. In our tests an imbalance of under 0.2 electron followed the gradient poorly. In a few test crystals an s electron was worth about +3.6 mm/s of shift, and a p electron −0.4."]}, "run_times": {"this_property": ["r²SCAN+rVV10 single point with electric field gradients, 2 runs (16 atoms): 16 s (6×6×6 k-mesh) and 26 s (432 k-points) on 16 vCPUs (AMD EPYC).", "r²SCAN+rVV10 single point (16 atoms, 8×8×8 k-mesh): 45 s on 16 vCPUs (AMD EPYC).", "Together these used 23 vCPU-minutes."]}}